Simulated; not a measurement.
{"formula": "MnPaTiO6", "space_group": "C2/c", "property": "Bader charges", "method": {"name": "r²SCAN+U (U = 1.7 eV on Mn and 1.4 eV on Ti), with Bader's analysis of the density", "program": "our DFT code", "known_error": "In our tests on over 100 crystals, our DFT code's and VASP's mean charges of an element differed by 0.01 e in the median, and by about 0.3 e at most, in perchlorates, where our DFT code's match a calculation with all the electrons."}, "notes": ["Sites are numbered by element in the order of the structure's list, and are given only where an element's atoms differ by 0.05 e or more.", "A Bader charge is not an oxidation state: in a salt it's usually smaller, and in an alloy it also counts how the atoms share the space.", "Our own script averages the atoms' charges, and gives any maximum of the density on a bond between two like atoms of a non-metal or metalloid to those atoms.", "The values leave out spin–orbit coupling.", "The remaining notes are on the crystal's structure and ground state.", "Few compounds of Pa have been made, so a missing competing phase is likelier than usual.", "In our tests on oxides, the gap in r²SCAN with a U missed measured ones by 0.5 eV on average, and was about as often too wide as too narrow.", "r²SCAN+U can choose the wrong magnetic order, or give one to a crystal that really has none.", "With a U, an order of the d orbitals can distort a crystal far more than it really does."], "values": {"mean_charges_e": {"Mn": 1.87, "Pa": 2.95, "Ti": 2.34, "O": -1.19}, "charges_of_unlike_sites_e": {"O1": -1.15, "O2": -1.22, "O3": -1.21}, "mean_basin_volumes_Å3": {"Mn": 9.2, "Pa": 15.7, "Ti": 7.0, "O": 12.9}}, "structure": {"cell": {"a": 5.649, "b": 8.977, "c": 8.683, "beta": 95.99}, "sites": [["Mn", "4a", 0, 0, 0], ["Pa", "4e", 0, 0.3309, 0.25], ["Ti", "4e", 0, 0.6682, 0.25], ["O", "8f", 0.1269, 0.4806, 0.6339], ["O", "8f", 0.136, 0.1622, 0.6284], ["O", "8f", 0.1734, 0.1582, 0.1252]], "relaxed_in": "r²SCAN+U (U = 1.7 eV on Mn and 1.4 eV on Ti)", "starting_structure": "a calculated one from the Alexandria database"}, "ground_state": {"method": "r²SCAN+U", "program": "our DFT code", "energy_above_hull_meV_per_atom": 195, "magnetic_order": "ferromagnetic"}, "notes_on_the_results": {"notes": ["The remaining notes are on the crystal's structure and ground state.", "The crystal's relaxation began in space group P-31c with 18 atoms in the primitive cell, and didn't keep that symmetry."]}, "run_times": {"this_property": ["Our DFT code, r²SCAN+U single point with Bader charges (72 atoms, 60 k-points, spin-polarised): 8.7 min on 16 vCPUs (Intel Xeon)."]}}